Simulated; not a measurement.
{"formula": "InGa3N4", "space_group": "P3m1", "property": "doping limits", "method": {"name": "r²SCAN supercells of the charged native defects, at one k-point, corrected for their size, and set against HSE06's band edges", "program": "VASP 6.6.1, with our DFT code for the band edges and the permittivity, and pydefect 0.10.1 for the correction", "known_error": "Where two crystals' limits differed by 0.75 eV or more, the one with the lower value had reached the higher measured carrier density in 26 of 26 p-type pairs, mostly against three oxides, and 36 of 47 n-type ones, and in wide gaps the limits can be too hopeful by 0.7 eV or more."}, "notes": ["The limits are from vacancies of In, Ga and N; interstitial In, Ga and N; the antisites N on Ga, N on In, Ga on N, In on N, Ga on In and In on Ga. Of the sites of N, only three were calculated. Net charges are in brackets, with any spin. With its electrons paired, each is taken at its usual charges, or, if it has none, at growing charges of both signs, up to one that is too great for it, and beyond 4 only as far as its ions' full charges lead. Unpaired electrons are tried where one of those states has a level for them. A listed state needn't be the defect's stable one anywhere in the gap, and at a high charge may include carriers that the host traps beside it. The supercell has 72 atoms, and its images lie 9.8 Å apart. There, at one mean-value k-point, away from Γ, VASP relaxed 175 defect structures with PBEsol, and then, with r²SCAN, each defect's best at each charge that it held. A relaxation stops, often at its first step in the second functional, once it is predicted to gain under 4 meV more in the first or 8 meV in the second, and that gain is counted. One that runs out of steps may have up to 50 meV left. The size correction (after Kumagai and Oba) uses a static permittivity of 10.8 to 11.2 by axis.", "A limit is the Fermi level at which the first of these native defects costs nothing, and says nothing of whether a dopant dissolves or is shallow."], "caution": "Some of these results are doubtful; see the notes after them.", "structure": {"cell": {"a": 3.267, "c": 10.718}, "sites": [["In", "1a", 0, 0, 0], ["Ga", "1a", 0, 0, 0.4997], ["Ga", "1b", "1/3", "2/3", 0.2605], ["Ga", "1b", "1/3", "2/3", 0.7387], ["N", "1a", 0, 0, 0.2031], ["N", "1a", 0, 0, 0.6814], ["N", "1b", "1/3", "2/3", 0.4422], ["N", "1b", "1/3", "2/3", 0.9181]], "relaxed_in": "r²SCAN", "starting_structure": "a calculated one from the Alexandria database"}, "values": {"host_band_gap_eV": 1.86, "p_type_limit_above_valence_band_eV": 1.11, "n_type_limit_below_conduction_band_eV": -1.5, "growth_for_these_limits": "the one that needs the least gas"}, "ground_state": {"method": "r²SCAN", "program": "our DFT code", "energy_above_hull_meV_per_atom": 64, "magnetic_order": "none"}, "notes_on_the_results": {"notes": ["Aligned by the mean electrostatic potential, HSE06's valence-band top lies 0.54 eV below r²SCAN's, and its conduction-band bottom 0.26 eV above r²SCAN's, whose gap is 1.05 eV with the supercell's settings. The chemical potentials are bounded by the crystal's competing phases, calculated in our DFT code with r²SCAN at 0 K, and by N₂ at 1000 K and 1 bar, with free energies from CODATA and the NIST-JANAF tables. Any lower form of its own formula is ignored. These energies put the crystal 64 meV per atom above its competing phases of other formulas, so it is taken as level with them, which narrows the chemical potentials' range or fixes them. No growth is in equilibrium with so unstable a crystal. Its own atoms' chemical potentials are on average 0.06 eV higher than those that are used, and one element's may be many times that, which could shift a limit either way.", "p-type limit: 1.11 eV, counted from the valence-band top into the gap. With the Fermi level there, the N vacancy (+) costs nothing. This is with chemical potentials, counted from the elements at 0 K, of 0.00 eV for In, −1.11 eV for Ga and −0.20 eV for N, in equilibrium with elemental In, solid GaN from the Materials Project and solid InN from the Materials Project. By these energies the crystal can't form from N₂ at 1000 K and 1 bar (−1.03 eV for N), so the growth that needs the least of that gas is taken, whether or not it is the best. For p-type doping it is usually the worst.", "In that growth, with the Fermi level at the valence-band top, the formation energies, in the order in which the donors would pin it, are −1.11 eV for the N vacancy (+), 0.78 eV for the N vacancy (3+), 1.57 eV for In on N (4+), 1.03 eV for the N vacancy (2+, spin 1/2), 2.09 eV for Ga on N (4+), 1.91 eV for interstitial Ga (3+), 2.53 eV for Ga on N (3+, spin 1/2), 2.55 eV for In on N (3+, spin 1/2), 3.08 eV for interstitial In (3+), 3.52 eV for interstitial N (3+), 2.62 eV for N on In (2+), 4.60 eV for N on Ga (3+, spin 1/2), 3.21 eV for Ga on N (2+), 3.78 eV for In on N (2+), 3.92 eV for interstitial N (2+, spin 1/2), 4.04 eV for interstitial Ga (2+, spin 1/2), 4.64 eV for N on Ga (2+), 2.66 eV for interstitial N (+, spin 1), 3.07 eV for N on In (+, spin 1/2), 5.14 eV for interstitial Ga (+), 5.18 eV for Ga on N (+, spin 1/2), 5.57 eV for N on Ga (+, spin 1/2), 5.86 eV for In on N (+, spin 1/2) and 6.93 eV for interstitial In (+). Where a defect costs more at a greater charge, by these energies it never takes that charge with the Fermi level in the gap. Around the N vacancy (+), its nearest Ga (at first 1.92 Å away) moves about 0.4 Å outwards, and its 3 nearest In (at first 2.08 Å away) move about 0.15 Å inwards.", "n-type limit: −1.50 eV, counted from the conduction-band bottom into the gap, and so inside the band. Only with the Fermi level there would the Ga vacancy (3−) cost nothing. This is in the same growth.", "In that growth, with the Fermi level at the conduction-band bottom, the formation energies, in the order in which the acceptors would pin it, are 4.51 eV for the Ga vacancy (3−), 4.90 eV for the In vacancy (3−), 4.34 eV for the In vacancy (2−, spin 1/2), 4.48 eV for the Ga vacancy (2−, spin 1/2), 2.30 eV for the N vacancy (−), 7.67 eV for interstitial N (3−), 6.24 eV for N on In (2−), 6.29 eV for N on Ga (2−), 6.55 eV for interstitial N (2−, spin 1/2), 4.14 eV for interstitial N (−), 9.60 eV for In on N (2−), 9.61 eV for Ga on N (2−), 5.10 eV for N on In (−, spin 1/2), 6.08 eV for N on Ga (−, spin 1/2), 8.44 eV for In on N (−, spin 1/2) and 8.45 eV for Ga on N (−, spin 1/2). Where a defect costs more at a greater charge, by these energies it never takes that charge with the Fermi level in the gap. Around the Ga vacancy (3−), its 4 nearest N (at first 1.95 to 1.98 Å away) move about 0.2 Å outwards.", "N on Ga (4+), N on In (4+), N on In (3+), Ga on N (6+), Ga on N (5+), In on N (6+) and In on N (5+) are left out, since each doesn't hold that charge here, and takes electrons from the valence band or from distant atoms. Interstitial In (2+), the N vacancy (3−), the N vacancy (2−), N on Ga (4−), N on Ga (3−), N on In (4−), N on In (3−), Ga on N (4−), Ga on N (3−), Ga on In (2−), Ga on In (−), In on N (4−), In on N (3−), In on Ga (2−) and In on Ga (−) are left out, since each doesn't hold that charge here, and gives electrons to the conduction band or to distant atoms. Whether a defect holds a charge was tested only in PBEsol or r²SCAN, so a state that is left out might be held with the Fermi level between r²SCAN's band edge and HSE06's. The n-type limit lies beyond r²SCAN's own band edge, so such a state could pin the Fermi level sooner. A hole or an electron in a wide orbital that is made of a band's own states is taken to move with that band's edge from r²SCAN to HSE06. The formation energies above include that change, which is 0.26 eV for Ga on N (+, spin 1/2), 0.26 eV for In on N (+, spin 1/2), 0.52 eV for the N vacancy (−), 0.52 eV for N on In (2−), 0.26 eV for N on In (−, spin 1/2), 0.52 eV for Ga on N (2−), 0.52 eV for Ga on N (−, spin 1/2), 0.52 eV for In on N (2−) and 0.26 eV for In on N (−, spin 1/2). Far inside a band, a charge state that wasn't calculated can form first. So may one that the defect doesn't hold at the band's edge. Such a limit can therefore be too hopeful, by up to about 1 eV.", "The remaining notes are on the crystal's structure and ground state.", "At its size, the gap in r²SCAN is typically 20 to 40% too narrow, by our tests, and can be under half the real one."]}, "run_times": {"this_property": ["Our DFT code, r²SCAN single point (8 atoms, 144 k-points): 4 s on 4 vCPUs (AMD EPYC).", "Our DFT code, HSE06 single point (8 atoms, 192 k-points): 21 s on 16 vCPUs (AMD EPYC).", "Our DFT code, r²SCAN single point with band energies (8 atoms, 225 k-points, bands at 4 k-points): 5 s on 4 vCPUs (AMD EPYC).", "Our DFT code, r²SCAN DFPT Γ-point phonons, permittivity and Born charges with their ground state (8 atoms, 225 k-points, 972-point k-mesh for the density and further k-points of its own for the field's response): 68 s on 16 vCPUs (AMD EPYC).", "pydefect, finite-size charge corrections, 217 runs: 2 to 4 s each on 4 vCPUs (AMD EPYC), summing to 8.8 min.", "Its runs, timed or not, include those on the perfect crystal, and any on an element, but not those behind its hull of competing phases."]}}